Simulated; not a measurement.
{"material": "amorphous Hf₀.₈Ta₀.₂O₁.₂₈N₀.₅₅ on 4H-SiC", "family": "amorphous insulators on GaN and silicon carbide", "design": {"channel": "4H-SiC", "host": "Hf", "guest": "Ta", "share": 0.2, "nitrogen": 0.3}, "what": "one periodic stack of amorphous Hf₀.₈Ta₀.₂O₁.₂₈N₀.₅₅ and 4H-SiC(0001), with two interfaces", "formula": "Hf28Ta7C120H24N23O51Si120", "method": "Quenched from the melt with the learned potential PET-MAD, and partly relaxed in r²SCAN with the channel's inner planes held. The barriers use this stack's line-up, HSE06 edges for the channel, and dielectric-dependent PBE0 edges for the vibrating glass. The channel is two mirrored halves, whose backs are capped with hydrogen and face each other across a gap.", "check_against_measurements": {"summary": "Barriers for holes were compared with 18 photoemission values from three groups, mostly of simple oxides on GaN. A change of insulator within one group's values was 0.63 eV off, against 1.03 eV for predicting no change, but among the metal oxides alone it was hardly better than predicting no change. Barriers for electrons failed the same check (1.6 eV off, no better than no change), and oxynitrides, the interface's own dipole and the other properties are unchecked.", "properties": {"barrier for holes": {"bar": "missed, with an error in a change of 0.63 eV, where 0.5 was allowed and predicting no change gives 1.03", "least_change_taken_as_resolved": "0.65 eV"}}, "failed": {"barrier for electrons": "an error in a change of 1.63 eV, against a bar of 0.50 and 1.60 for predicting no change"}}, "known_limit": "Against 12 measured cases on GaN and SiC, ten of this method's conduction edges were within about 0.8 eV, as often high as low. MgO's was about 3 eV too low, and that of an oxide of Al and Ti 1.5 eV too high. So a change in the barrier for electrons between insulators was no better than predicting none.", "caveats": ["By our own rule, a cell is partly crystallised if its cations' strongest Bragg peak is over half a perfect crystal's. Glassy ones have 0.15 to 0.4 of it, and some lie between.", "The hybrid's gaps of these glasses can miss those of real films by about 2 eV either way. Silica's is 9.9 eV against a measured 8.9 (Afanas'ev and Stesmans, 2000), and MgO's barriers on GaN are 2.3 eV for holes and 0.1 for electrons, against a measured 1.2 and 2.8 (Supardan and colleagues, 2019)."], "against_photoemission": "This very pair wasn't compared. In the check's HfO₂ on 4H-SiC, the insulator's conduction edge over the channel's valence edge is 0.23 eV above one group's measured value, and the barrier for holes is 0.57 eV above one group's measured value. Nitrogen moves the valence edge, and this design may miss by another amount.", "quench_ps": 13.8, "partly_crystallised": false, "strongest_bragg_peak_of_the_cations": 0.335, "barriers_ev": {"electrons": 0.077, "holes": 0.899}, "r2scan_gap_at_one_k_point_ev": 2.445, "largest_force_left_ev_angstrom": 0.098, "structure_from_learned_potential": {"lattice_angstrom": [[9.228, 5.328, 0.0], [-9.228, 5.328, 0.0], [0.0, 0.0, 43.618]], "sites_fractional": [["Si", 0.9958, 0.5013, 0.6317], ["Si", 0.1672, 0.8306, 0.6281], ["Si", 0.9952, 0.0033, 0.6265], ["Si", 0.1626, 0.3337, 0.629], ["Si", 0.3307, 0.6634, 0.6282], ["Si", 0.3276, 0.1617, 0.6277], ["Si", 0.4944, 0.4952, 0.6282], ["Si", 0.6633, 0.8296, 0.6269], ["Si", 0.4967, 0.995, 0.6263], ["Si", 0.6629, 0.3316, 0.6276], ["Si", 0.8272, 0.6618, 0.6288], ["Si", 0.8282, 0.1647, 0.6298], ["C", 0.1633, 0.6636, 0.6143], ["C", 0.3305, 0.997, 0.6133], ["C", 0.1643, 0.168, 0.6135], ["C", 0.3298, 0.4971, 0.614], ["C", 0.4968, 0.8293, 0.6131], ["C", 0.4955, 0.3297, 0.6139], ["C", 0.6625, 0.662, 0.6139], ["C", 0.8281, 0.9991, 0.6129], ["C", 0.6632, 0.1647, 0.614], ["C", 0.8305, 0.4983, 0.6142], ["C", 0.9977, 0.8322, 0.6157], ["C", 0.9959, 0.3333, 0.6154], ["Si", 0.1657, 0.6656, 0.5709], ["Si", 0.3327, 0.9993, 0.5702], ["Si", 0.1663, 0.1676, 0.5704], ["Si", 0.3324, 0.4993, 0.5706], ["Si", 0.4993, 0.8325, 0.5701], ["Si", 0.4992, 0.3328, 0.5705], ["Si", 0.666, 0.6655, 0.5705], ["Si", 0.8325, 0.0005, 0.5702], ["Si", 0.6666, 0.1665, 0.5706], ["Si", 0.8333, 0.4997, 0.5709], ["Si", 0.9995, 0.8328, 0.571], ["Si", 0.9992, 0.3336, 0.5715], ["C", 0.1667, 0.5, 0.5562], ["C", 0.3333, 0.8333, 0.5562], ["C", 0.1667, 1.0, 0.5562], ["C", 0.3333, 0.3333, 0.5562], ["C", 0.5, 0.6667, 0.5562], ["C", 0.5, 0.1667, 0.5562], ["C", 0.6667, 0.5, 0.5562], ["C", 0.8333, 0.8333, 0.5562], ["C", 0.6667, 1.0, 0.5562], ["C", 0.8333, 0.3333, 0.5562], ["C", 0.0, 0.6667, 0.5562], ["C", 0.0, 0.1667, 0.5562], ["Si", 0.1667, 0.5, 0.5128], ["Si", 0.3333, 0.8333, 0.5128], ["Si", 0.1667, 1.0, 0.5128], ["Si", 0.3333, 0.3333, 0.5128], ["Si", 0.5, 0.6667, 0.5128], ["Si", 0.5, 0.1667, 0.5128], ["Si", 0.6667, 0.5, 0.5128], ["Si", 0.8333, 0.8333, 0.5128], ["Si", 0.6667, 1.0, 0.5128], ["Si", 0.8333, 0.3333, 0.5128], ["Si", 0.0, 0.6667, 0.5128], ["Si", 0.0, 0.1667, 0.5128], ["C", 0.1667, 0.6667, 0.4984], ["C", 0.3333, 0.0, 0.4984], ["C", 0.1667, 0.1667, 0.4984], ["C", 0.3333, 0.5, 0.4984], ["C", 0.5, 0.8333, 0.4984], ["C", 0.5, 0.3333, 0.4984], ["C", 0.6667, 0.6667, 0.4984], ["C", 0.8333, 0.0, 0.4984], ["C", 0.6667, 0.1667, 0.4984], ["C", 0.8333, 0.5, 0.4984], ["C", 0.0, 0.8333, 0.4984], ["C", 0.0, 0.3333, 0.4984], ["Si", 0.1667, 0.6667, 0.4551], ["Si", 0.3333, 0.0, 0.4551], ["Si", 0.1667, 0.1667, 0.4551], ["Si", 0.3333, 0.5, 0.4551], ["Si", 0.5, 0.8333, 0.4551], ["Si", 0.5, 0.3333, 0.4551], ["Si", 0.6667, 0.6667, 0.4551], ["Si", 0.8333, 0.0, 0.4551], ["Si", 0.6667, 0.1667, 0.4551], ["Si", 0.8333, 0.5, 0.4551], ["Si", 0.0, 0.8333, 0.4551], ["Si", 0.0, 0.3333, 0.4551], ["C", 1.0, 0.5, 0.4408], ["C", 0.1667, 0.8333, 0.4408], ["C", 0.0, 0.0, 0.4408], ["C", 0.1667, 0.3333, 0.4408], ["C", 0.3333, 0.6667, 0.4408], ["C", 0.3333, 0.1667, 0.4408], ["C", 0.5, 0.5, 0.4408], ["C", 0.6667, 0.8333, 0.4408], ["C", 0.5, 1.0, 0.4408], ["C", 0.6667, 0.3333, 0.4408], ["C", 0.8333, 0.6667, 0.4408], ["C", 0.8333, 0.1667, 0.4408], ["Si", 1.0, 0.5, 0.3974], ["Si", 0.1667, 0.8333, 0.3974], ["Si", 0.0, 0.0, 0.3974], ["Si", 0.1667, 0.3333, 0.3974], ["Si", 0.3333, 0.6667, 0.3974], ["Si", 0.3333, 0.1667, 0.3974], ["Si", 0.5, 0.5, 0.3974], ["Si", 0.6667, 0.8333, 0.3974], ["Si", 0.5, 1.0, 0.3974], ["Si", 0.6667, 0.3333, 0.3974], ["Si", 0.8333, 0.6667, 0.3974], ["Si", 0.8333, 0.1667, 0.3974], ["C", 0.1667, 0.6667, 0.3829], ["C", 0.3333, 0.0, 0.3829], ["C", 0.1667, 0.1667, 0.3829], ["C", 0.3333, 0.5, 0.3829], ["C", 0.5, 0.8333, 0.3829], ["C", 0.5, 0.3333, 0.3829], ["C", 0.6667, 0.6667, 0.3829], ["C", 0.8333, 0.0, 0.3829], ["C", 0.6667, 0.1667, 0.3829], ["C", 0.8333, 0.5, 0.3829], ["C", 0.0, 0.8333, 0.3829], ["C", 0.0, 0.3333, 0.3829], ["H", 0.1667, 0.6667, 0.3584], ["H", 0.3333, 0.0, 0.3584], ["H", 0.1667, 0.1667, 0.3584], ["H", 0.3333, 0.5, 0.3584], ["H", 0.5, 0.8333, 0.3584], ["H", 0.5, 0.3333, 0.3584], ["H", 0.6667, 0.6667, 0.3584], ["H", 0.8333, 0.0, 0.3584], ["H", 0.6667, 0.1667, 0.3584], ["H", 0.8333, 0.5, 0.3584], ["H", 0.0, 0.8333, 0.3584], ["H", 0.0, 0.3333, 0.3584], ["Si", 0.0025, 0.5084, 0.9986], ["Si", 0.1696, 0.839, 0.9994], ["Si", 0.0054, 0.0069, 0.9993], ["Si", 0.1658, 0.3384, 0.9968], ["Si", 0.3368, 0.6736, 0.9972], ["Si", 0.3378, 0.1763, 0.001], ["Si", 0.5038, 0.5061, 0.9989], ["Si", 0.6722, 0.8434, 0.9983], ["Si", 0.5046, 0.0077, 0.0018], ["Si", 0.6691, 0.3387, 0.0006], ["Si", 0.8356, 0.6712, 0.0011], ["Si", 0.8387, 0.1768, 0.0019], ["C", 0.171, 0.6731, 0.0132], ["C", 0.3347, 0.0059, 0.014], ["C", 0.1693, 0.1744, 0.0139], ["C", 0.3349, 0.5046, 0.0119], ["C", 0.5027, 0.8373, 0.0137], ["C", 0.5036, 0.3412, 0.0148], ["C", 0.6685, 0.6734, 0.0133], ["C", 0.8379, 0.0066, 0.014], ["C", 0.6703, 0.1732, 0.0156], ["C", 0.8359, 0.5049, 0.0146], ["C", 0.0032, 0.8385, 0.014], ["C", 0.0053, 0.3427, 0.0139], ["Si", 0.1676, 0.6677, 0.0571], ["Si", 0.333, 0.0006, 0.0577], ["Si", 0.1669, 0.1686, 0.0574], ["Si", 0.3332, 0.5005, 0.0566], ["Si", 0.5003, 0.8333, 0.0573], ["Si", 0.5005, 0.335, 0.0579], ["Si", 0.6665, 0.6678, 0.0574], ["Si", 0.834, 0.0007, 0.0575], ["Si", 0.6674, 0.1678, 0.0583], ["Si", 0.834, 0.5006, 0.0578], ["Si", 0.0008, 0.8343, 0.0576], ["Si", 0.0016, 0.3353, 0.0574], ["C", 0.1667, 0.5, 0.072], ["C", 0.3333, 0.8333, 0.072], ["C", 0.1667, 1.0, 0.072], ["C", 0.3333, 0.3333, 0.072], ["C", 0.5, 0.6667, 0.072], ["C", 0.5, 0.1667, 0.072], ["C", 0.6667, 0.5, 0.072], ["C", 0.8333, 0.8333, 0.072], ["C", 0.6667, 1.0, 0.072], ["C", 0.8333, 0.3333, 0.072], ["C", 0.0, 0.6667, 0.072], ["C", 0.0, 0.1667, 0.072], ["Si", 0.1667, 0.5, 0.1154], ["Si", 0.3333, 0.8333, 0.1154], ["Si", 0.1667, 1.0, 0.1154], ["Si", 0.3333, 0.3333, 0.1154], ["Si", 0.5, 0.6667, 0.1154], ["Si", 0.5, 0.1667, 0.1154], ["Si", 0.6667, 0.5, 0.1154], ["Si", 0.8333, 0.8333, 0.1154], ["Si", 0.6667, 1.0, 0.1154], ["Si", 0.8333, 0.3333, 0.1154], ["Si", 0.0, 0.6667, 0.1154], ["Si", 0.0, 0.1667, 0.1154], ["C", 0.1667, 0.6667, 0.1299], ["C", 0.3333, 0.0, 0.1299], ["C", 0.1667, 0.1667, 0.1299], ["C", 0.3333, 0.5, 0.1299], ["C", 0.5, 0.8333, 0.1299], ["C", 0.5, 0.3333, 0.1299], ["C", 0.6667, 0.6667, 0.1299], ["C", 0.8333, 0.0, 0.1299], ["C", 0.6667, 0.1667, 0.1299], ["C", 0.8333, 0.5, 0.1299], ["C", 0.0, 0.8333, 0.1299], ["C", 0.0, 0.3333, 0.1299], ["Si", 0.1667, 0.6667, 0.1732], ["Si", 0.3333, 0.0, 0.1732], ["Si", 0.1667, 0.1667, 0.1732], ["Si", 0.3333, 0.5, 0.1732], ["Si", 0.5, 0.8333, 0.1732], ["Si", 0.5, 0.3333, 0.1732], ["Si", 0.6667, 0.6667, 0.1732], ["Si", 0.8333, 0.0, 0.1732], ["Si", 0.6667, 0.1667, 0.1732], ["Si", 0.8333, 0.5, 0.1732], ["Si", 0.0, 0.8333, 0.1732], ["Si", 0.0, 0.3333, 0.1732], ["C", 1.0, 0.5, 0.1875], ["C", 0.1667, 0.8333, 0.1875], ["C", 0.0, 0.0, 0.1875], ["C", 0.1667, 0.3333, 0.1875], ["C", 0.3333, 0.6667, 0.1875], ["C", 0.3333, 0.1667, 0.1875], ["C", 0.5, 0.5, 0.1875], ["C", 0.6667, 0.8333, 0.1875], ["C", 0.5, 1.0, 0.1875], ["C", 0.6667, 0.3333, 0.1875], ["C", 0.8333, 0.6667, 0.1875], ["C", 0.8333, 0.1667, 0.1875], ["Si", 1.0, 0.5, 0.2309], ["Si", 0.1667, 0.8333, 0.2309], ["Si", 0.0, 0.0, 0.2309], ["Si", 0.1667, 0.3333, 0.2309], ["Si", 0.3333, 0.6667, 0.2309], ["Si", 0.3333, 0.1667, 0.2309], ["Si", 0.5, 0.5, 0.2309], ["Si", 0.6667, 0.8333, 0.2309], ["Si", 0.5, 1.0, 0.2309], ["Si", 0.6667, 0.3333, 0.2309], ["Si", 0.8333, 0.6667, 0.2309], ["Si", 0.8333, 0.1667, 0.2309], ["C", 0.1667, 0.6667, 0.2454], ["C", 0.3333, 0.0, 0.2454], ["C", 0.1667, 0.1667, 0.2454], ["C", 0.3333, 0.5, 0.2454], ["C", 0.5, 0.8333, 0.2454], ["C", 0.5, 0.3333, 0.2454], ["C", 0.6667, 0.6667, 0.2454], ["C", 0.8333, 0.0, 0.2454], ["C", 0.6667, 0.1667, 0.2454], ["C", 0.8333, 0.5, 0.2454], ["C", 0.0, 0.8333, 0.2454], ["C", 0.0, 0.3333, 0.2454], ["H", 0.1667, 0.6667, 0.2699], ["H", 0.3333, 0.0, 0.2699], ["H", 0.1667, 0.1667, 0.2699], ["H", 0.3333, 0.5, 0.2699], ["H", 0.5, 0.8333, 0.2699], ["H", 0.5, 0.3333, 0.2699], ["H", 0.6667, 0.6667, 0.2699], ["H", 0.8333, 0.0, 0.2699], ["H", 0.6667, 0.1667, 0.2699], ["H", 0.8333, 0.5, 0.2699], ["H", 0.0, 0.8333, 0.2699], ["H", 0.0, 0.3333, 0.2699], ["O", 0.5609, 0.2814, 0.7211], ["O", 0.3403, 0.6745, 0.9591], ["O", 0.9847, 0.1296, 0.721], ["Hf", 0.8054, 0.9708, 0.6935], ["O", 0.665, 0.0087, 0.7187], ["O", 0.671, 0.829, 0.6641], ["N", 0.4087, 0.2858, 0.7809], ["O", 0.3459, 0.1921, 0.9631], ["O", 0.6509, 0.3273, 0.6656], ["O", 0.2042, 0.0864, 0.7408], ["Ta", 0.9133, 0.9465, 0.877], ["Hf", 0.4118, 0.1185, 0.7563], ["O", 0.8901, 0.2576, 0.7904], ["O", 0.4192, 0.0032, 0.7166], ["Hf", 0.4052, 0.1376, 0.8665], ["O", 0.3289, 0.0741, 0.911], ["Hf", 0.8586, 0.7024, 0.8184], ["Hf", 0.1605, 0.1151, 0.696], ["O", 0.3074, 0.1428, 0.6647], ["N", 0.7569, 0.4852, 0.8052], ["O", 0.3031, 0.318, 0.7136], ["N", 0.2902, 0.9479, 0.7846], ["Hf", 0.1724, 0.1619, 0.9331], ["O", 0.8393, 0.188, 0.964], ["Ta", 0.3468, 0.5213, 0.6987], ["Hf", 0.2393, 0.6271, 0.7587], ["N", 0.7007, 0.6487, 0.8498], ["O", 0.1832, 0.7645, 0.9044], ["N", 0.9809, 0.9382, 0.8369], ["Hf", 0.3591, 0.9175, 0.929], ["N", 0.9971, 0.517, 0.9592], ["O", 0.8103, 0.9913, 0.7799], ["Hf", 0.7442, 0.4602, 0.8715], ["N", 0.0615, 0.1306, 0.8922], ["O", 0.3501, 0.7349, 0.8461], ["Hf", 0.6329, 0.4734, 0.7001], ["O", 0.3526, 0.5219, 0.7721], ["N", 0.5455, 0.9688, 0.9046], ["Hf", 0.9647, 0.9544, 0.7525], ["O", 0.0925, 0.5682, 0.7895], ["Hf", 0.6992, 0.7001, 0.9302], ["O", 0.9828, 0.6238, 0.8436], ["Ta", 0.5672, 0.7072, 0.7555], ["O", 0.2688, 0.1857, 0.8431], ["Ta", 0.6747, 0.0233, 0.9402], ["O", 0.4011, 0.491, 0.8416], ["Hf", 0.9289, 0.1176, 0.8184], ["O", 0.94, 0.5178, 0.9002], ["O", 0.6485, 0.6579, 0.7877], ["Ta", 0.3352, 0.8205, 0.694], ["O", 0.602, 0.252, 0.8953], ["N", 0.7713, 0.0004, 0.8562], ["Hf", 0.9903, 0.6786, 0.9325], ["O", 0.5116, 0.5104, 0.9598], ["N", 0.8166, 0.1608, 0.6695], ["Hf", 0.9941, 0.3698, 0.9298], ["O", 0.8179, 0.6474, 0.6667], ["O", 0.1802, 0.8242, 0.6665], ["O", 0.6793, 0.5083, 0.9122], ["N", 0.0048, 0.8809, 0.709], ["N", 0.991, 0.5116, 0.671], ["Hf", 0.5201, 0.3191, 0.931], ["Hf", 0.2527, 0.3083, 0.7595], ["Hf", 0.4139, 0.9102, 0.813], ["O", 0.8207, 0.1845, 0.9103], ["O", 0.0236, 0.0164, 0.9621], ["O", 0.0898, 0.1368, 0.7862], ["O", 0.5371, 0.0727, 0.8435], ["O", 0.9914, 0.8372, 0.7835], ["O", 0.1642, 0.7241, 0.721], ["O", 0.0753, 0.3052, 0.8358], ["Hf", 0.1747, 0.0138, 0.8121], ["N", 0.1721, 0.4623, 0.7251], ["Hf", 0.7514, 0.125, 0.7587], ["O", 0.4886, 0.9846, 0.6644], ["Hf", 0.2214, 0.3277, 0.8677], ["N", 0.1561, 0.3359, 0.9555], ["O", 0.7509, 0.834, 0.7338], ["Hf", 0.5413, 0.4482, 0.812], ["N", 0.5144, 0.0152, 0.9627], ["O", 0.8367, 0.6734, 0.9631], ["O", 0.9904, 0.0265, 0.6637], ["N", 0.5278, 0.5672, 0.723], ["Hf", 0.1539, 0.6346, 0.8705], ["Hf", 0.627, 0.1584, 0.6955], ["O", 0.5483, 0.3396, 0.8484], ["O", 0.267, 0.9428, 0.8444], ["Hf", 0.9097, 0.4331, 0.813], ["Ta", 0.7028, 0.1287, 0.8725], ["O", 0.411, 0.7257, 0.7224], ["O", 0.1644, 0.3414, 0.6676], ["N", 0.8935, 0.8005, 0.9065], ["N", 0.3502, 0.3393, 0.9079], ["O", 0.8257, 0.5745, 0.7221], ["O", 0.5748, 0.0958, 0.7779], ["N", 0.3402, 0.6666, 0.6677], ["N", 0.1784, 0.4792, 0.8956], ["N", 0.5241, 0.6676, 0.9035], ["Hf", 0.9883, 0.35, 0.6957], ["Hf", 0.345, 0.5201, 0.9288], ["O", 0.4875, 0.4865, 0.6661], ["O", 0.1698, 0.8367, 0.9606], ["O", 0.6577, 0.3356, 0.9636], ["O", 0.4552, 0.7885, 0.7796], ["Ta", 0.9839, 0.6989, 0.6986], ["Hf", 0.5321, 0.6872, 0.8591], ["N", 0.8148, 0.3141, 0.8531], ["O", 0.8159, 0.2829, 0.7248], ["N", 0.6841, 0.86, 0.958]]}, "structure_after_r2scan": {"lattice_angstrom": [[9.228, 5.328, 0.0], [-9.228, 5.328, 0.0], [0.0, 0.0, 43.618]], "sites_fractional": [["Si", 0.9959, 0.4989, 0.6316], ["Si", 0.1676, 0.8284, 0.6282], ["Si", 0.996, 0.0004, 0.6268], ["Si", 0.1636, 0.3314, 0.629], ["Si", 0.331, 0.6609, 0.6283], ["Si", 0.328, 0.1595, 0.6279], ["Si", 0.4949, 0.493, 0.6283], ["Si", 0.6636, 0.8272, 0.6272], ["Si", 0.4965, 0.9926, 0.6265], ["Si", 0.6626, 0.3291, 0.6278], ["Si", 0.8275, 0.6596, 0.6287], ["Si", 0.8285, 0.1616, 0.6301], ["C", 0.1638, 0.6618, 0.6143], ["C", 0.3308, 0.9952, 0.6135], ["C", 0.1646, 0.1656, 0.6137], ["C", 0.3304, 0.4951, 0.6141], ["C", 0.4974, 0.8277, 0.6133], ["C", 0.4957, 0.3278, 0.6141], ["C", 0.6627, 0.6602, 0.614], ["C", 0.8289, 0.9967, 0.6132], ["C", 0.6633, 0.1626, 0.6143], ["C", 0.8303, 0.496, 0.6143], ["C", 0.9982, 0.8302, 0.6158], ["C", 0.9964, 0.331, 0.6157], ["Si", 0.1658, 0.6653, 0.571], ["Si", 0.3327, 0.999, 0.5703], ["Si", 0.1664, 0.1672, 0.5705], ["Si", 0.3326, 0.499, 0.5707], ["Si", 0.4994, 0.8321, 0.5703], ["Si", 0.4992, 0.3324, 0.5706], ["Si", 0.6659, 0.6651, 0.5706], ["Si", 0.8325, 0.0, 0.5704], ["Si", 0.6665, 0.1661, 0.5707], ["Si", 0.8331, 0.4992, 0.571], ["Si", 0.9997, 0.8324, 0.5711], ["Si", 0.9992, 0.3331, 0.5716], ["C", 0.1667, 0.5, 0.5562], ["C", 0.3333, 0.8333, 0.5562], ["C", 0.1667, 1.0, 0.5562], ["C", 0.3333, 0.3333, 0.5562], ["C", 0.5, 0.6667, 0.5562], ["C", 0.5, 0.1667, 0.5562], ["C", 0.6667, 0.5, 0.5562], ["C", 0.8333, 0.8333, 0.5562], ["C", 0.6667, 1.0, 0.5562], ["C", 0.8333, 0.3333, 0.5562], ["C", 0.0, 0.6667, 0.5562], ["C", 0.0, 0.1667, 0.5562], ["Si", 0.1667, 0.5, 0.5128], ["Si", 0.3333, 0.8333, 0.5128], ["Si", 0.1667, 1.0, 0.5128], ["Si", 0.3333, 0.3333, 0.5128], ["Si", 0.5, 0.6667, 0.5128], ["Si", 0.5, 0.1667, 0.5128], ["Si", 0.6667, 0.5, 0.5128], ["Si", 0.8333, 0.8333, 0.5128], ["Si", 0.6667, 1.0, 0.5128], ["Si", 0.8333, 0.3333, 0.5128], ["Si", 0.0, 0.6667, 0.5128], ["Si", 0.0, 0.1667, 0.5128], ["C", 0.1667, 0.6667, 0.4984], ["C", 0.3333, 0.0, 0.4984], ["C", 0.1667, 0.1667, 0.4984], ["C", 0.3333, 0.5, 0.4984], ["C", 0.5, 0.8333, 0.4984], ["C", 0.5, 0.3333, 0.4984], ["C", 0.6667, 0.6667, 0.4984], ["C", 0.8333, 0.0, 0.4984], ["C", 0.6667, 0.1667, 0.4984], ["C", 0.8333, 0.5, 0.4984], ["C", 0.0, 0.8333, 0.4984], ["C", 0.0, 0.3333, 0.4984], ["Si", 0.1667, 0.6667, 0.4551], ["Si", 0.3333, 0.0, 0.4551], ["Si", 0.1667, 0.1667, 0.4551], ["Si", 0.3333, 0.5, 0.4551], ["Si", 0.5, 0.8333, 0.4551], ["Si", 0.5, 0.3333, 0.4551], ["Si", 0.6667, 0.6667, 0.4551], ["Si", 0.8333, 0.0, 0.4551], ["Si", 0.6667, 0.1667, 0.4551], ["Si", 0.8333, 0.5, 0.4551], ["Si", 0.0, 0.8333, 0.4551], ["Si", 0.0, 0.3333, 0.4551], ["C", 1.0, 0.5, 0.4408], ["C", 0.1667, 0.8333, 0.4408], ["C", 0.0, 0.0, 0.4408], ["C", 0.1667, 0.3333, 0.4408], ["C", 0.3333, 0.6667, 0.4408], ["C", 0.3333, 0.1667, 0.4408], ["C", 0.5, 0.5, 0.4408], ["C", 0.6667, 0.8333, 0.4408], ["C", 0.5, 1.0, 0.4408], ["C", 0.6667, 0.3333, 0.4408], ["C", 0.8333, 0.6667, 0.4408], ["C", 0.8333, 0.1667, 0.4408], ["Si", 1.0, 0.5, 0.3974], ["Si", 0.1667, 0.8333, 0.3974], ["Si", 0.0, 0.0, 0.3974], ["Si", 0.1667, 0.3333, 0.3974], ["Si", 0.3333, 0.6667, 0.3974], ["Si", 0.3333, 0.1667, 0.3974], ["Si", 0.5, 0.5, 0.3974], ["Si", 0.6667, 0.8333, 0.3974], ["Si", 0.5, 1.0, 0.3974], ["Si", 0.6667, 0.3333, 0.3974], ["Si", 0.8333, 0.6667, 0.3974], ["Si", 0.8333, 0.1667, 0.3974], ["C", 0.1667, 0.6667, 0.3829], ["C", 0.3333, 0.0, 0.3829], ["C", 0.1667, 0.1667, 0.3829], ["C", 0.3333, 0.5, 0.3829], ["C", 0.5, 0.8333, 0.3829], ["C", 0.5, 0.3333, 0.3829], ["C", 0.6667, 0.6667, 0.3829], ["C", 0.8333, 0.0, 0.3829], ["C", 0.6667, 0.1667, 0.3829], ["C", 0.8333, 0.5, 0.3829], ["C", 0.0, 0.8333, 0.3829], ["C", 0.0, 0.3333, 0.3829], ["H", 0.1667, 0.6667, 0.3584], ["H", 0.3333, 0.0, 0.3584], ["H", 0.1667, 0.1667, 0.3584], ["H", 0.3333, 0.5, 0.3584], ["H", 0.5, 0.8333, 0.3584], ["H", 0.5, 0.3333, 0.3584], ["H", 0.6667, 0.6667, 0.3584], ["H", 0.8333, 0.0, 0.3584], ["H", 0.6667, 0.1667, 0.3584], ["H", 0.8333, 0.5, 0.3584], ["H", 0.0, 0.8333, 0.3584], ["H", 0.0, 0.3333, 0.3584], ["Si", 0.0017, 0.5052, 0.9989], ["Si", 0.1693, 0.836, 0.9995], ["Si", 0.0041, 0.0035, 0.9999], ["Si", 0.165, 0.3353, 0.9971], ["Si", 0.3364, 0.671, 0.9975], ["Si", 0.337, 0.1726, 0.0013], ["Si", 0.5034, 0.5033, 0.9992], ["Si", 0.6718, 0.8397, 0.9987], ["Si", 0.5047, 0.0047, 0.0018], ["Si", 0.6678, 0.3356, 0.0008], ["Si", 0.8355, 0.668, 0.0013], ["Si", 0.838, 0.1742, 0.0022], ["C", 0.1705, 0.6706, 0.0135], ["C", 0.3348, 0.0032, 0.0141], ["C", 0.169, 0.1716, 0.0141], ["C", 0.3345, 0.5023, 0.0121], ["C", 0.5024, 0.8347, 0.0139], ["C", 0.5025, 0.3382, 0.015], ["C", 0.6688, 0.6706, 0.0136], ["C", 0.8372, 0.0044, 0.0143], ["C", 0.6699, 0.1709, 0.0158], ["C", 0.835, 0.502, 0.0148], ["C", 0.0028, 0.8357, 0.0142], ["C", 0.0045, 0.3399, 0.0142], ["Si", 0.1675, 0.6672, 0.0571], ["Si", 0.333, 1.0, 0.0577], ["Si", 0.1669, 0.1681, 0.0574], ["Si", 0.333, 0.4999, 0.0566], ["Si", 0.5002, 0.8328, 0.0573], ["Si", 0.5003, 0.3345, 0.0579], ["Si", 0.6665, 0.6673, 0.0574], ["Si", 0.8338, 0.0003, 0.0576], ["Si", 0.6672, 0.1675, 0.0583], ["Si", 0.8337, 0.5, 0.0578], ["Si", 0.0007, 0.8337, 0.0576], ["Si", 0.0014, 0.3348, 0.0575], ["C", 0.1667, 0.5, 0.072], ["C", 0.3333, 0.8333, 0.072], ["C", 0.1667, 1.0, 0.072], ["C", 0.3333, 0.3333, 0.072], ["C", 0.5, 0.6667, 0.072], ["C", 0.5, 0.1667, 0.072], ["C", 0.6667, 0.5, 0.072], ["C", 0.8333, 0.8333, 0.072], ["C", 0.6667, 1.0, 0.072], ["C", 0.8333, 0.3333, 0.072], ["C", 0.0, 0.6667, 0.072], ["C", 0.0, 0.1667, 0.072], ["Si", 0.1667, 0.5, 0.1154], ["Si", 0.3333, 0.8333, 0.1154], ["Si", 0.1667, 1.0, 0.1154], ["Si", 0.3333, 0.3333, 0.1154], ["Si", 0.5, 0.6667, 0.1154], ["Si", 0.5, 0.1667, 0.1154], ["Si", 0.6667, 0.5, 0.1154], ["Si", 0.8333, 0.8333, 0.1154], ["Si", 0.6667, 1.0, 0.1154], ["Si", 0.8333, 0.3333, 0.1154], ["Si", 0.0, 0.6667, 0.1154], ["Si", 0.0, 0.1667, 0.1154], ["C", 0.1667, 0.6667, 0.1299], ["C", 0.3333, 0.0, 0.1299], ["C", 0.1667, 0.1667, 0.1299], ["C", 0.3333, 0.5, 0.1299], ["C", 0.5, 0.8333, 0.1299], ["C", 0.5, 0.3333, 0.1299], ["C", 0.6667, 0.6667, 0.1299], ["C", 0.8333, 0.0, 0.1299], ["C", 0.6667, 0.1667, 0.1299], ["C", 0.8333, 0.5, 0.1299], ["C", 0.0, 0.8333, 0.1299], ["C", 0.0, 0.3333, 0.1299], ["Si", 0.1667, 0.6667, 0.1732], ["Si", 0.3333, 0.0, 0.1732], ["Si", 0.1667, 0.1667, 0.1732], ["Si", 0.3333, 0.5, 0.1732], ["Si", 0.5, 0.8333, 0.1732], ["Si", 0.5, 0.3333, 0.1732], ["Si", 0.6667, 0.6667, 0.1732], ["Si", 0.8333, 0.0, 0.1732], ["Si", 0.6667, 0.1667, 0.1732], ["Si", 0.8333, 0.5, 0.1732], ["Si", 0.0, 0.8333, 0.1732], ["Si", 0.0, 0.3333, 0.1732], ["C", 1.0, 0.5, 0.1875], ["C", 0.1667, 0.8333, 0.1875], ["C", 0.0, 0.0, 0.1875], ["C", 0.1667, 0.3333, 0.1875], ["C", 0.3333, 0.6667, 0.1875], ["C", 0.3333, 0.1667, 0.1875], ["C", 0.5, 0.5, 0.1875], ["C", 0.6667, 0.8333, 0.1875], ["C", 0.5, 1.0, 0.1875], ["C", 0.6667, 0.3333, 0.1875], ["C", 0.8333, 0.6667, 0.1875], ["C", 0.8333, 0.1667, 0.1875], ["Si", 1.0, 0.5, 0.2309], ["Si", 0.1667, 0.8333, 0.2309], ["Si", 0.0, 0.0, 0.2309], ["Si", 0.1667, 0.3333, 0.2309], ["Si", 0.3333, 0.6667, 0.2309], ["Si", 0.3333, 0.1667, 0.2309], ["Si", 0.5, 0.5, 0.2309], ["Si", 0.6667, 0.8333, 0.2309], ["Si", 0.5, 1.0, 0.2309], ["Si", 0.6667, 0.3333, 0.2309], ["Si", 0.8333, 0.6667, 0.2309], ["Si", 0.8333, 0.1667, 0.2309], ["C", 0.1667, 0.6667, 0.2454], ["C", 0.3333, 0.0, 0.2454], ["C", 0.1667, 0.1667, 0.2454], ["C", 0.3333, 0.5, 0.2454], ["C", 0.5, 0.8333, 0.2454], ["C", 0.5, 0.3333, 0.2454], ["C", 0.6667, 0.6667, 0.2454], ["C", 0.8333, 0.0, 0.2454], ["C", 0.6667, 0.1667, 0.2454], ["C", 0.8333, 0.5, 0.2454], ["C", 0.0, 0.8333, 0.2454], ["C", 0.0, 0.3333, 0.2454], ["H", 0.1667, 0.6667, 0.2699], ["H", 0.3333, 0.0, 0.2699], ["H", 0.1667, 0.1667, 0.2699], ["H", 0.3333, 0.5, 0.2699], ["H", 0.5, 0.8333, 0.2699], ["H", 0.5, 0.3333, 0.2699], ["H", 0.6667, 0.6667, 0.2699], ["H", 0.8333, 0.0, 0.2699], ["H", 0.6667, 0.1667, 0.2699], ["H", 0.8333, 0.5, 0.2699], ["H", 0.0, 0.8333, 0.2699], ["H", 0.0, 0.3333, 0.2699], ["O", 0.5632, 0.2739, 0.7215], ["O", 0.3402, 0.672, 0.9594], ["O", 0.987, 0.1215, 0.7215], ["Hf", 0.8072, 0.9641, 0.6936], ["O", 0.6665, 0.0021, 0.7187], ["O", 0.6705, 0.8251, 0.6644], ["N", 0.4108, 0.2755, 0.7814], ["O", 0.3433, 0.1844, 0.9635], ["O", 0.6517, 0.3222, 0.6659], ["O", 0.2076, 0.078, 0.7411], ["Ta", 0.9159, 0.9367, 0.8775], ["Hf", 0.414, 0.1076, 0.7567], ["O", 0.8888, 0.2466, 0.7913], ["O", 0.4212, 0.9944, 0.7173], ["Hf", 0.4097, 0.1266, 0.8665], ["O", 0.3376, 0.0667, 0.9113], ["Hf", 0.8598, 0.6925, 0.8184], ["Hf", 0.1622, 0.108, 0.6962], ["O", 0.3097, 0.1402, 0.665], ["N", 0.7578, 0.4765, 0.8046], ["O", 0.3047, 0.3103, 0.7139], ["N", 0.2926, 0.9378, 0.7851], ["Hf", 0.17, 0.1559, 0.9344], ["O", 0.8392, 0.1846, 0.9644], ["Ta", 0.3468, 0.5151, 0.6988], ["Hf", 0.2406, 0.618, 0.759], ["N", 0.701, 0.6354, 0.8502], ["O", 0.1851, 0.7549, 0.9042], ["N", 0.9854, 0.9248, 0.8382], ["Hf", 0.3611, 0.9051, 0.9291], ["N", 0.9982, 0.5129, 0.9596], ["O", 0.814, 0.9834, 0.7801], ["Hf", 0.7444, 0.4528, 0.8723], ["N", 0.0636, 0.1193, 0.893], ["O", 0.3523, 0.7234, 0.8466], ["Hf", 0.6313, 0.4641, 0.7001], ["O", 0.3516, 0.5112, 0.7726], ["N", 0.5483, 0.9589, 0.905], ["Hf", 0.9686, 0.9461, 0.7526], ["O", 0.0973, 0.558, 0.7904], ["Hf", 0.6979, 0.689, 0.931], ["O", 0.9829, 0.6144, 0.8435], ["Ta", 0.5691, 0.6991, 0.7556], ["O", 0.2713, 0.1742, 0.8444], ["Ta", 0.676, 0.0163, 0.9404], ["O", 0.4029, 0.4788, 0.8428], ["Hf", 0.9316, 0.1089, 0.8183], ["O", 0.9401, 0.5103, 0.9009], ["O", 0.6495, 0.6493, 0.788], ["Ta", 0.3343, 0.8132, 0.6941], ["O", 0.6057, 0.2431, 0.8954], ["N", 0.7787, 0.9956, 0.8563], ["Hf", 0.9934, 0.6747, 0.9327], ["O", 0.5112, 0.5077, 0.9605], ["N", 0.8179, 0.1552, 0.6699], ["Hf", 0.9913, 0.364, 0.9302], ["O", 0.8201, 0.6457, 0.6667], ["O", 0.1804, 0.8203, 0.6668], ["O", 0.6748, 0.4968, 0.9127], ["N", 0.0065, 0.873, 0.7094], ["N", 0.9915, 0.5074, 0.6712], ["Hf", 0.5167, 0.3052, 0.9308], ["Hf", 0.2565, 0.2982, 0.7597], ["Hf", 0.4177, 0.901, 0.8132], ["O", 0.8221, 0.1767, 0.9103], ["O", 0.0203, 0.0108, 0.9629], ["O", 0.0941, 0.127, 0.7872], ["O", 0.5422, 0.0619, 0.8436], ["O", 0.9939, 0.8303, 0.7841], ["O", 0.1633, 0.7142, 0.7209], ["O", 0.0763, 0.2936, 0.8367], ["Hf", 0.1773, 0.0035, 0.8129], ["N", 0.1733, 0.4549, 0.725], ["Hf", 0.7557, 0.1166, 0.7586], ["O", 0.488, 0.9796, 0.6646], ["Hf", 0.2223, 0.3168, 0.8684], ["N", 0.1551, 0.3317, 0.9561], ["O", 0.7518, 0.8264, 0.7341], ["Hf", 0.5426, 0.438, 0.8122], ["N", 0.5166, 0.0097, 0.9627], ["O", 0.8378, 0.6674, 0.9634], ["O", 0.9918, 0.0216, 0.6641], ["N", 0.5268, 0.5581, 0.7233], ["Hf", 0.1551, 0.6251, 0.8703], ["Hf", 0.6281, 0.1514, 0.6956], ["O", 0.5515, 0.3289, 0.8483], ["O", 0.2722, 0.9319, 0.8446], ["Hf", 0.9086, 0.4243, 0.8129], ["Ta", 0.7088, 0.1235, 0.8722], ["O", 0.4113, 0.7166, 0.7226], ["O", 0.1659, 0.3384, 0.6678], ["N", 0.8929, 0.7897, 0.9072], ["N", 0.3491, 0.3321, 0.9093], ["O", 0.8243, 0.5642, 0.7221], ["O", 0.5777, 0.0845, 0.7779], ["N", 0.3388, 0.6609, 0.6679], ["N", 0.1783, 0.4712, 0.8961], ["N", 0.5246, 0.6594, 0.9039], ["Hf", 0.9895, 0.3447, 0.6954], ["Hf", 0.3438, 0.5141, 0.9292], ["O", 0.4874, 0.4816, 0.6663], ["O", 0.1709, 0.8328, 0.9609], ["O", 0.655, 0.3296, 0.9639], ["O", 0.4567, 0.7777, 0.7799], ["Ta", 0.9818, 0.6896, 0.6984], ["Hf", 0.5324, 0.676, 0.8595], ["N", 0.8183, 0.3088, 0.8534], ["O", 0.8197, 0.2762, 0.7251], ["N", 0.6831, 0.8523, 0.9584]]}, "definitions": "The barrier for holes is the channel's valence edge less the insulator's, and that for electrons is the insulator's conduction edge less the channel's. By our own rule, the glass's valence edge passes over one filled level for every 20 anions, which in oxides usually puts it 0.2 to 0.7 eV under the highest, and with nitrogen can put it further. Its conduction edge passes over up to as many empty levels that are spread over fewer than ten atoms.", "run_times": ["r²SCAN and HSE06 on the channel's crystal (8 atoms): 8 s on 16 vCPUs (Intel Xeon).", "melt, quench and vibrations of the glass with PET-MAD, 6 runs (99 atoms): 2,297 to 2,352 s each on 4 vCPUs (AMD EPYC).", "r²SCAN relaxation of the glass in the DFT code, 6 runs (99 atoms): 277 to 513 s each on 16 vCPUs (Intel Xeon).", "levels of the glass in the DFT code, once with HSE06 and twice with dielectric-dependent PBE0, 6 runs (99 atoms): 551 to 1,464 s each on 16 vCPUs (Intel Xeon).", "melt and quench of the insulator on the channel with PET-MAD, 10 runs (277 atoms): 806 to 3,951 s each on 16 vCPUs (AMD EPYC, Intel Xeon).", "r²SCAN relaxation of the stack in the DFT code, 10 runs (373 atoms): 247 to 814 s each on 16 vCPUs (Intel Xeon)."]}